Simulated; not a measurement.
{"formula": "PS2", "space_group": "P2_1", "property": "relaxed structure and formation energy", "method": {"name": "r²SCAN+rVV10", "program": "dft", "known_error": "On crystals of molecules or chains in our tests, it missed measured formation enthalpies by 0.07 eV per atom and volumes by 3% on average. Its competing phases and elements may have used any of our builds. Put on one zero, their energies agreed within 0.13 meV per atom in nine of ten, but about one magnetic run in fifty ended in another state."}, "notes": ["A learned potential took the relaxation's first steps, and DFT finished it. No distortion of lower symmetry was looked for, except any that an order of spins or orbitals brings, so the crystal may be unstable against one.", "The hull is built from a list of measured and predicted phases of these elements, in the same method. Most of those were relaxed by a learned potential and then loosely by DFT, which in a few left the potential's cell as it was.", "A label such as P1 counts that element's sites, in the structure's order.", "The gap in r²SCAN+rVV10 is typically 20 to 30% too narrow, by our tests."], "caution": "Some of these results are doubtful; see the notes after them.", "structure": {"cell": {"a": 7.244, "b": 9.96, "c": 7.692, "beta": 105.82}, "sites": [["P", "2a", 0.0923, 0, 0.3913], ["P", "2a", 0.0988, 0.5075, 0.1472], ["P", "2a", 0.2035, 0.2933, 0.9139], ["P", "2a", 0.3877, 0.309, 0.4614], ["S", "2a", -0.0089, 0.7993, 0.352], ["S", "2a", 0.0223, 0.3011, 0.0986], ["S", "2a", 0.2625, 0.9768, 0.6641], ["S", "2a", 0.2815, 0.4998, 0.9665], ["S", "2a", 0.2848, 0.509, 0.4173], ["S", "2a", 0.2951, 0.0108, 0.2334], ["S", "2a", 0.4069, 0.7947, 0.6918], ["S", "2a", 0.4451, 0.831, 0.2643]], "relaxed_in": "r²SCAN+rVV10", "before_relaxation": {"source": "a guess, made by putting other elements into another crystal's structure, and relaxing or resizing it with learned potentials", "space_group": "P2_1", "cell": {"a": 7.472, "b": 10.488, "c": 8.211, "beta": 106.36}, "sites": [["P", "2a", 0.0993, 0, 0.3765], ["P", "2a", 0.113, 0.5154, 0.1442], ["P", "2a", 0.1803, 0.3027, 0.9211], ["P", "2a", 0.3971, 0.3275, 0.446], ["S", "2a", 0.0016, 0.8104, 0.3318], ["S", "2a", 0.0087, 0.3259, 0.0929], ["S", "2a", 0.2407, 0.9815, 0.6389], ["S", "2a", 0.2845, 0.493, 0.9752], ["S", "2a", 0.2942, 0.5149, 0.3974], ["S", "2a", 0.316, 0.015, 0.2543], ["S", "2a", 0.3854, 0.811, 0.6736], ["S", "2a", 0.4639, 0.8458, 0.2915]]}}, "values": {"formation_energy_eV_per_atom": -0.12, "energy_above_hull_meV_per_atom": 98, "cohesive_energy_eV_per_atom": 3.35, "band_gap_eV": 1.67, "gap_is_direct": true, "least_direct_gap_eV": 1.67, "density_g_per_cm3": 2.37, "volume_Å3_per_atom": 22.25, "magnetic_order": "none", "dimensions_of_bonding": 1, "is_polar": true, "nearest_neighbours_Å": {"S–S": 2.07, "P–S": 2.12}, "neighbours": {"P1, P2, P3 and P4": "3 S at 2.12 to 2.18 Å", "S1, S2, S4 and S5": "2 P at 2.12 to 2.18 Å (89 to 106° apart)", "S3, S6, S7 and S8": "1 S at 2.07 to 2.08 Å and 1 P at 2.14 to 2.15 Å (S–S–P 107 to 110°)"}, "lowest_mixture_of_other_formulas": [{"formula": "P4S9", "space_group": "P2_1/c", "share_of_atoms": 0.542, "formation_energy_eV_per_atom": -0.213, "structure_is_from": "the Materials Project"}, {"formula": "P4S7", "space_group": "P2_1/c", "share_of_atoms": 0.458, "formation_energy_eV_per_atom": -0.223, "structure_is_from": "the Materials Project"}], "energy_above_that_mixture_meV_per_atom": 98}, "notes_on_the_results": {"notes": ["Through their 3 S, P1 and P4 each share a corner with 1 P (P–S–P 104 to 106°). Through their 3 S, P2 and P3 each share an edge with 1 P, and a corner with 1 P (P–S–P 104 to 106°).", "The strongest bonds, judged by their lengths, form chains, and the shortest contact between those is P–S at 3.22 Å.", "The formation energy is relative to black P (measured enthalpies usually start from red P or else from white P, which lies higher) and orthorhombic S₈.", "Learned potentials relaxed some other structures of this formula and put them higher, and DFT didn't calculate them, so one may still be lower.", "No moments survive from a start with parallel spins.", "The band gap is direct, at Γ. The valence bands are as high at a point near k = (0.12, 0, −0.12), to within 0.01 eV. Here k is in the reciprocal axes of the conventional cell."]}, "run_times": {"relaxation_and_ground_state": ["The learned potential PET-MAD, first guess at the structure, which DFT may not use (24 atoms): 15 s on 4 vCPUs (AMD EPYC).", "r²SCAN+rVV10 single point (24 atoms, 20 k-points, spin-polarised): 10 s on 16 vCPUs (AMD EPYC).", "r²SCAN+rVV10 relaxation, 2 runs (24 atoms): 12 s (72 k-points, 2 steps) and 21 s (20 k-points, 11 steps) on 16 vCPUs (AMD EPYC).", "r²SCAN+rVV10 single point with band energies, 2 runs (24 atoms, 20 k-points): 8 s (bands at 15 k-points) and 16 s (bands at 64 k-points) on 16 vCPUs (AMD EPYC).", "Together these used 19 vCPU-minutes."]}}